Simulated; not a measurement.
{"formula": "Ac2MgTiS6", "space_group": "C2/m", "property": "spin–orbit splittings at the band edges", "method": {"name": "r²SCAN with spin–orbit coupling", "program": "dft", "known_error": "In our tests on 11 semiconductors with no atom heavier than tellurium, r²SCAN's split-off energies were typically 5% under the measured ones (in Carrier and Wei, arXiv:cond-mat/0403409), while its gaps are usually too narrow, and its spin splittings have had only one test against measurement (Sakano et al., arXiv:1205.3005)."}, "notes": ["The bands, and so the gap, were made self-consistent with spin–orbit coupling, with no atom moved.", "The crystal has an inversion, which with time reversal keeps every level twofold, so no band's spins are split.", "Coordinates of k are in the reciprocal axes of the conventional cell.", "The remaining notes are on the crystal's structure and ground state.", "The gap in r²SCAN is typically 20 to 30% too narrow, by our tests."], "structure": {"cell": {"a": 11.789, "b": 6.735, "c": 6.976, "beta": 125.28}, "sites": [["Mg", "2a", 0, 0, 0], ["Ac", "4i", 0.2495, 0, 0.7351], ["Ti", "2d", 0, 0.5, 0.5], ["S", "4i", 0.257, 0, 0.167], ["S", "8j", 0.0502, 0.2521, 0.308]], "relaxed_in": "r²SCAN", "starting_structure": "a calculated one from the Alexandria database"}, "values": {"r²SCAN_gap_without_the_coupling_eV": 1.12, "r²SCAN_gap_with_the_coupling_eV": 1.1, "valence_top_at": "Γ", "conduction_bottom_at": "zone-boundary point k = (1, 0, 0)", "valence_spin_splitting_meV": 0, "valence_spin_splitting_coefficient_α_eV_Å": 0, "conduction_spin_splitting_meV": 0, "conduction_spin_splitting_coefficient_α_eV_Å": 0}, "ground_state": {"method": "r²SCAN", "program": "dft", "energy_above_hull_meV_per_atom": 22, "magnetic_order": "none"}, "notes_on_the_results": {"notes": ["Without the coupling, neither edge is a threefold level that lies clear of the other bands, so no split-off energy is given."]}, "run_times": {"this_property": ["r²SCAN+SOC single point with band energies (10 atoms, 48 k-points, with a search for the band edges over many further k-points): 75 s on 16 vCPUs (AMD EPYC)."]}}